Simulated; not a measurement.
{"title": "Rh dissolved in Ir", "series": ["Guests in Ir, on the host's site", "Rh in elemental metals, on the host's site"], "method": "Plane-wave PAW DFT in our DFT code, in a neutral periodic cell of the ideal crystal, of fixed size, at 0 K, with no zero-point energy or spin–orbit coupling. The learned potential PET-OMat-S 1.0 proposed starting structures, and gives none of the values. r²SCAN relaxed them with quicker settings: a 2×2×2 k-mesh, a smearing of 0.2 eV, coarser grids, larger cores for a host's late metals, and plane waves that fade out around 390 eV. r²SCAN's energies are single points at those structures, on a 6×6×6 mesh (interpolated from a coarser one) with that cutoff at 570 eV and a search for lower electronic and magnetic states, and are extrapolated from a smearing of 0.1 eV to none. PBEsol, RPBE and optB86b-vdW gave single points on the coarse mesh, with spin only where r²SCAN has moments and with those structures stretched to each one's own lattice, and take r²SCAN's correction for the mesh.", "definitions": "A solution energy is that of putting one guest atom in the crystal, and is positive where that costs energy. The guest comes from face-centred cubic Rh. A removed host atom joins the host. A relaxation volume is by how much the defect would swell a free crystal, from the cell's pressure. The strain energy is roughly what that swelling would take off the solution energy, and hasn't been taken off. A route's highest saddle includes the making of any vacancy, and so is its activation energy in equilibrium, along its easiest direction. Routes and sites that aren't listed aren't compared, and may be lower.", "known_errors": "These solution energies haven't been checked against measurements. In metals, solutes' activation energies by vacancies were on average 6% off the measured ones, and their differences 74%. That misses our mark for the differences. In tests, a final mesh 1.6 times as dense moved 9 solution energies by 0.03 eV on average (0.9% of their size, and 0.06 eV at most). Cells of twice the size moved 15 solution energies by 0.05 eV on average (1.4% of their size, and 0.19 eV at most). VASP in our DFT code's place moved 9 solution energies by 0.01 eV on average (0.3% of their size, and 0.03 eV at most).", "host": {"name": "Ir", "structure": "face-centred cubic", "space_group": "Fm-3m (225)", "r²SCAN lattice constants, Å": [3.845, 3.845, 3.845], "r²SCAN bulk modulus, GPa": 377, "supercell": "108 sites, at least 11.53 Å from their images"}, "sites": {"on the Ir site": {"solution energy, eV": {"r²SCAN": -0.09, "PBEsol": -0.1, "RPBE": -0.08, "optB86b-vdW": -0.09}, "agreement": "r²SCAN, PBEsol, RPBE and optB86b-vdW put it from -0.10 to -0.08 eV, a spread of 22% of r²SCAN's value.", "in r²SCAN": {"guest's nearest atoms' distances, Å": {"Ir": [2.72, 2.72, 2.72, 2.72, 2.72, 2.72, 2.72, 2.72, 2.72, 2.72, 2.72, 2.72]}, "guest's Bader charge, e": 0.13, "guest's Bader volume, Å³": 12.8, "guest's moment, μB": 0.0, "relaxation volume, Å³": -0.5, "those distances in the perfect crystal, Å": {"Ir": [2.72, 2.72, 2.72, 2.72, 2.72, 2.72, 2.72, 2.72, 2.72, 2.72, 2.72, 2.72]}, "guest's distance from the site, Å": 0.0, "largest move of a host atom, Å": 0.0, "strain energy of the fixed cell, eV": 0.0, "atoms around the guest (x y z from it, Å)": "Ir 0.00 1.92 1.92; Ir 0.00 1.92 -1.92; Ir 1.92 0.00 1.92; Ir 1.92 1.92 0.00; Ir 0.00 -1.92 1.92; Ir 1.92 0.00 -1.92; Ir 0.00 -1.92 -1.92; Ir 1.92 -1.92 0.00; Ir -1.92 0.00 1.92; Ir -1.92 1.92 0.00; Ir -1.92 0.00 -1.92; Ir -1.92 -1.92 0.00"}}}, "compared": {"each route's highest saddle over the guest on its lowest site, eV": {"by vacancies": {"r²SCAN": 4.3, "PBEsol": 4.61, "RPBE": 3.91, "optB86b-vdW": 4.31}}}, "run_times": ["r²SCAN relaxation of the perfect supercell, in our DFT code (108 atoms): 62 s on 16 vCPUs (AMD EPYC).", "r²SCAN single points at the full cutoff, on the fine mesh with a search for lower electronic states, and on the coarse mesh, in our DFT code, 2 runs (108 atoms): 1,034 to 2,139 s each on 16 vCPUs (AMD EPYC, Intel Xeon).", "single points in PBEsol, RPBE, optB86b-vdW, in our DFT code, 2 runs (108 atoms): 226 to 981 s each on 8 vCPUs (AMD EPYC, Intel Xeon).", "relaxations of a reference crystal or molecule in each functional, in our DFT code, 4 runs (1 atoms): 8 to 71 s each on 8 vCPUs (AMD EPYC, Intel Xeon).", "a search for single sites' forms with the learned potential PET-OMat-S 1.0, which only proposes structures (108 atoms): 53 s on 4 vCPUs (AMD EPYC).", "r²SCAN relaxations of one site, in our DFT code (108 atoms): 260 s on 8 vCPUs (AMD EPYC)."]}